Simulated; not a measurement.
{"material": "amorphous Zr₇₄Si₂₆ oxide", "family": "optical oxide films and glasses", "design": {"base": "Zr", "second": "Si", "second_percent": 26, "third": null, "third_percent": 0, "fourth": null, "fourth_percent": 0}, "nominal_atomic_percent": {"O": 66.67, "Si": 8.67, "Zr": 24.67}, "method": "One cell of this glass, which learned potentials quenched from the melt and DFT then relaxed. One cell's values scatter about the glass's. Springs kept the hot anions from pairing. So fast a quench leaves more disorder than a real glass has, and the composition may really crystallise or unmix. VASP then calculated the cells in r²SCAN+rVV10 at one k-point, without spin. A cell counts as relaxed if no force is over 0.15 eV/Å. A learned potential proposes how the ions follow a strain or a field, and directions in which it slides are pinned. That can leave one cell's modulus a fifth too high. The moduli are Voigt's averages, an upper bound. Neighbours are counted within 1.32 times the cation's usual distance to its three nearest anions, and their means are over the cations. The mean bond length averages each kind of bond's median. The formation energy is from the elements' crystals and molecules, whose runs had their own cutoff and k-meshes, with no correction. The electrons' responses are plain r²SCAN's. The spectrum is of independent electrons on a finer mesh, with the empty bands raised by HSE06's shift. Tauc's line is fitted where α is 30,000 to 200,000 per cm, and no gap is given where it ends well below the cells' lowest transitions. The index is at 633 nm, from ε∞ in a finite field, with that spectrum's dispersion.", "check_against_measurements": {"summary": "Against measurements on dense films and bulk glasses of oxides and oxynitrides, this method's mean error, and its root-mean-square error in a change, were: density 1% low and 5% (45 cases); Young's modulus 18% low and 21% (29 cases); index 1% high and 3% (34 cases); dielectric constant κ 3% low and 37% (76 cases); Tauc gap 13% low and 23% (31 cases, and 1 with no value). Over amorphous materials of all sorts, they were 1% high and 2% for 50 bond lengths, and 1% high and 13% for 53 coordination numbers. No formation energy or thermal conductivity was compared.", "properties": {"density": {"bar": "met", "least_change_taken_as_resolved": "12%"}, "Young's modulus": {"bar": "missed, with an error in a change of 21% (23% among films), against a bar of 11% and 64% for predicting no change", "least_change_taken_as_resolved": "26%"}, "refractive index": {"bar": "missed, with an error in a change of 4.1% among films, against a bar of 3.5% and 19% for predicting no change", "least_change_taken_as_resolved": "7%"}, "dielectric constant κ": {"bar": "missed, with an error in a change of 37% (45% among films), against a bar of 15% and 90% for predicting no change", "least_change_taken_as_resolved": "57%"}, "Tauc gap": {"bar": "missed, with an error in a change of 23%, against a bar of 9% and 39% for predicting no change", "least_change_taken_as_resolved": "26%"}, "mean bond length": {"bar": "missed, with an error in a change of 2.7% among films, against a bar of 2% and 22% for predicting no change", "least_change_taken_as_resolved": "4%"}, "mean coordination number": {"bar": "missed, with an error in a change of 13% (15% among films), against a bar of 10% and 69% for predicting no change", "least_change_taken_as_resolved": "17%"}}}, "known_limit": "In the comparison with measurements, five of nine films with much La or Zr had a calculated κ of 1.6 to 1.8 times the measured one, though two of LaLuO₃ had a third too little. So a rise in κ that comes from adding either may not be real.", "atoms_in_the_cell": {"O": 68, "Si": 9, "Zr": 25}, "density_g_per_cm3": 4.675, "youngs_modulus_gpa": 106.503, "mean_coordination": 5.824, "mean_bond_length_angstrom": 2.05, "formation_energy_ev_per_atom": -3.451, "static_dielectric_constant": 18.234, "refractive_index": 2.008, "tauc_gap_ev": 5.296, "bulk_modulus_gpa": 73.791, "shear_modulus_gpa": 42.281, "electronic_dielectric_constant": 3.914, "hse06_gap_between_levels_at_gamma_ev": 5.211, "failures": [], "structure_from_the_learned_potential": {"cubic_cell_side_angstrom": 10.885, "positions_angstrom": {"O": [[0.085, 7.811, 7.502], [7.144, 7.77, 3.996], [6.977, 10.56, 0.765], [2.676, 1.315, 5.117], [5.66, 2.208, 0.984], [3.194, 7.274, 8.492], [3.179, 5.066, 10.481], [2.276, 6.104, 1.797], [9.43, 0.302, 6.568], [8.008, 9.906, 9.362], [9.566, 8.482, 0.914], [4.028, 9.991, 4.651], [10.012, 10.458, 2.242], [3.809, 1.795, 2.749], [5.969, 0.696, 3.333], [0.325, 2.173, 6.824], [7.795, 7.389, 9.789], [7.637, 5.008, 1.129], [1.268, 1.67, 2.906], [1.759, 6.589, 4.292], [2.655, 3.77, 3.984], [1.96, 10.552, 7.219], [8.678, 6.391, 7.519], [8.746, 2.228, 0.772], [9.946, 4.349, 0.274], [5.619, 8.609, 8.546], [2.222, 10.043, 10.0], [9.759, 7.815, 3.828], [8.647, 2.805, 6.316], [10.657, 6.38, 1.539], [4.529, 4.325, 1.861], [4.341, 3.144, 9.305], [8.488, 8.742, 6.486], [10.612, 4.073, 3.085], [7.598, 3.142, 3.267], [10.111, 5.516, 5.49], [1.592, 3.471, 0.846], [4.401, 1.212, 7.302], [2.349, 8.229, 6.219], [5.143, 5.814, 8.028], [4.701, 9.402, 0.749], [10.747, 9.342, 9.457], [9.783, 1.77, 3.734], [9.754, 4.064, 8.103], [0.674, 0.743, 0.372], [1.964, 1.761, 9.139], [3.371, 3.638, 6.939], [5.538, 4.921, 3.937], [7.597, 3.729, 9.788], [2.027, 9.092, 1.827], [6.793, 10.773, 6.109], [4.957, 7.168, 10.449], [4.656, 7.039, 2.481], [1.784, 5.709, 6.823], [9.175, 1.579, 8.721], [5.243, 2.651, 5.013], [1.197, 4.845, 9.029], [7.285, 7.708, 1.401], [3.925, 6.102, 5.408], [8.658, 10.326, 4.301], [8.443, 5.591, 3.654], [1.647, 7.581, 10.568], [0.414, 10.425, 4.524], [3.383, 1.121, 0.324], [6.162, 1.204, 9.245], [10.212, 6.542, 9.664], [7.143, 5.166, 5.976], [6.139, 3.222, 7.467]], "Si": [[9.67, 1.812, 7.196], [4.813, 7.248, 8.807], [2.555, 2.185, 3.7], [10.079, 0.205, 3.747], [8.286, 10.261, 5.932], [2.454, 6.696, 5.764], [2.06, 0.729, 10.358], [5.245, 2.162, 8.338], [8.408, 3.769, 0.295]], "Zr": [[7.887, 0.93, 10.095], [8.959, 6.54, 0.35], [5.172, 0.594, 5.261], [9.044, 3.623, 4.413], [1.632, 8.77, 8.429], [3.729, 3.226, 0.403], [5.071, 0.347, 1.532], [6.592, 6.267, 2.715], [0.001, 2.529, 1.649], [6.451, 8.835, 10.462], [3.141, 4.979, 8.466], [3.339, 7.81, 0.963], [0.496, 9.469, 0.618], [9.178, 8.345, 8.563], [5.698, 2.936, 2.995], [2.259, 1.847, 7.183], [8.533, 8.902, 2.647], [10.759, 5.697, 7.686], [8.417, 6.81, 5.424], [3.483, 5.508, 3.276], [2.169, 10.03, 5.285], [7.887, 4.381, 7.843], [10.833, 6.084, 3.466], [1.089, 5.504, 0.091], [5.199, 4.456, 5.969]]}}, "structure_relaxed_by_dft": {"cubic_cell_side_angstrom": 10.876, "positions_angstrom": {"O": [[0.089, 7.792, 7.501], [7.109, 7.777, 4.0], [7.022, 10.516, 0.826], [2.664, 1.3, 5.107], [5.669, 2.193, 0.977], [3.24, 7.232, 8.423], [3.19, 5.059, 10.455], [2.302, 6.108, 1.748], [9.449, 0.307, 6.605], [8.015, 9.892, 9.381], [9.522, 8.505, 0.922], [4.041, 9.959, 4.683], [9.98, 10.501, 2.237], [3.81, 1.755, 2.758], [5.984, 0.679, 3.345], [0.33, 2.197, 6.838], [7.802, 7.359, 9.785], [7.592, 5.01, 1.137], [1.243, 1.675, 2.899], [1.729, 6.554, 4.27], [2.654, 3.755, 3.959], [1.964, 10.535, 7.211], [8.65, 6.393, 7.518], [8.745, 2.242, 0.795], [9.897, 4.391, 0.287], [5.68, 8.568, 8.49], [2.232, 10.031, 9.974], [9.707, 7.854, 3.797], [8.63, 2.798, 6.343], [10.684, 6.434, 1.524], [4.506, 4.295, 1.856], [4.344, 3.124, 9.285], [8.489, 8.748, 6.487], [10.563, 4.093, 3.068], [7.59, 3.177, 3.261], [10.084, 5.526, 5.497], [1.573, 3.484, 0.828], [4.399, 1.189, 7.298], [2.32, 8.201, 6.212], [5.191, 5.76, 8.002], [4.714, 9.396, 0.723], [10.746, 9.317, 9.462], [9.772, 1.793, 3.818], [9.717, 4.061, 8.119], [0.673, 0.733, 0.369], [1.979, 1.77, 9.138], [3.377, 3.621, 6.919], [5.516, 4.921, 3.921], [7.565, 3.717, 9.792], [2.021, 9.072, 1.808], [6.814, 10.814, 6.145], [4.973, 7.159, 10.4], [4.653, 7.028, 2.452], [1.764, 5.679, 6.807], [9.189, 1.578, 8.761], [5.221, 2.641, 4.998], [1.196, 4.814, 9.017], [7.261, 7.697, 1.394], [3.904, 6.086, 5.396], [8.654, 10.332, 4.319], [8.464, 5.628, 3.634], [1.692, 7.568, 10.496], [0.41, 10.409, 4.518], [3.381, 1.114, 0.334], [6.163, 1.173, 9.249], [10.213, 6.541, 9.666], [7.164, 5.127, 5.929], [6.139, 3.193, 7.445]], "Si": [[9.667, 1.828, 7.227], [4.856, 7.215, 8.749], [2.548, 2.166, 3.689], [10.072, 0.23, 3.758], [8.298, 10.277, 5.952], [2.426, 6.67, 5.745], [2.062, 0.723, 10.349], [5.254, 2.136, 8.33], [8.368, 3.776, 0.313]], "Zr": [[7.888, 0.923, 10.121], [8.958, 6.537, 0.371], [5.18, 0.583, 5.267], [9.021, 3.641, 4.448], [1.65, 8.742, 8.428], [3.715, 3.218, 0.385], [5.088, 0.339, 1.542], [6.584, 6.265, 2.722], [10.864, 2.564, 1.648], [6.461, 8.809, 10.447], [3.142, 4.964, 8.449], [3.357, 7.803, 0.932], [0.473, 9.473, 0.632], [9.176, 8.33, 8.56], [5.697, 2.929, 2.989], [2.26, 1.833, 7.173], [8.451, 8.971, 2.617], [10.74, 5.683, 7.68], [8.386, 6.835, 5.43], [3.462, 5.504, 3.253], [2.167, 9.999, 5.279], [7.846, 4.392, 7.848], [10.757, 6.122, 3.462], [1.092, 5.522, 0.07], [5.192, 4.445, 5.947]]}}, "run_times": ["melt and quench on the learned potential PET-MAD-S 1.6 (with VASP's single points, to correct its pressure), 6 runs (99 to 102 atoms): 4,096 to 9,321 s each on 4 vCPUs (AMD EPYC, Intel Xeon).", "r²SCAN+rVV10 relaxation in VASP, 6 runs (99 to 102 atoms): 292 to 4,348 s each on 16 vCPUs (AMD EPYC).", "r²SCAN response to a field in VASP, 4 runs (99 to 102 atoms): 1,858 to 2,506 s each on 16 vCPUs (AMD EPYC, Intel Xeon).", "r²SCAN+rVV10 force constants in VASP, 4 runs (99 to 102 atoms): 558 to 764 s each on 16 vCPUs (AMD EPYC).", "r²SCAN+rVV10 elastic constants in VASP, 5 runs (99 to 102 atoms): 714 to 1,518 s each on 16 vCPUs (AMD EPYC, Intel Xeon).", "HSE06 levels in VASP, 4 runs (99 to 102 atoms): 163 to 373 s each on 16 vCPUs (AMD EPYC, Intel Xeon).", "r²SCAN optical spectrum in VASP, 4 runs (99 to 102 atoms): 785 to 1,400 s each on 16 vCPUs (AMD EPYC, Intel Xeon).", "r²SCAN+rVV10 elastic constants in VASP, with no result: 1,217 s on 16 vCPUs (AMD EPYC)."]}